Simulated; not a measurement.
{"material": "amorphous Mg₀.₈Si₀.₂O₀.₈₇N₀.₂₂ on 4H-SiC", "family": "amorphous insulators on GaN and silicon carbide", "design": {"channel": "4H-SiC", "host": "Mg", "guest": "Si", "share": 0.2, "nitrogen": 0.2}, "what": "band alignment of amorphous Mg₀.₈Si₀.₂O₀.₈₇N₀.₂₂ on 4H-SiC(0001)", "method": "The line-up is the mean of 10 stacks in r²SCAN, and the insulator's edges are the median of 6 vibrating cells in dielectric-dependent PBE0. All were quenched with the learned potential PET-MAD. The channel's edges are HSE06's, with spin–orbit coupling. The code is our DFT code, but for the channel's lattice and spin–orbit shift and the permittivity, which are VASP's. The interfaces are abrupt, with no interlayer. A stack has a gap if r²SCAN gives it over 0.3 eV at its one k-point. The others are averaged in, and the barriers are unsound if they are the majority. The optical permittivity is from r²SCAN in VASP.", "check_against_measurements": {"summary": "Barriers for holes were compared with 18 photoemission values from three groups, mostly of simple oxides on GaN. A change of insulator within one group's values was 0.63 eV off, against 1.03 eV for predicting no change, but among the metal oxides alone it was hardly better than predicting no change. Barriers for electrons failed the same check (1.6 eV off, no better than no change), and oxynitrides, the interface's own dipole and the other properties are unchecked.", "properties": {"barrier for holes": {"bar": "missed, with an error in a change of 0.63 eV, where 0.5 was allowed and predicting no change gives 1.03", "least_change_taken_as_resolved": "0.65 eV"}}, "failed": {"barrier for electrons": "an error in a change of 1.63 eV, against a bar of 0.50 and 1.60 for predicting no change"}}, "known_limit": "Against 12 measured cases on GaN and SiC, ten of this method's conduction edges were within about 0.8 eV, as often high as low. MgO's was about 3 eV too low, and that of an oxide of Al and Ti 1.5 eV too high. So a change in the barrier for electrons between insulators was no better than predicting none.", "caveats": ["By our own rule, a cell is partly crystallised if its cations' strongest Bragg peak is over half a perfect crystal's. Glassy ones have 0.15 to 0.4 of it, and some lie between.", "The hybrid's gaps of these glasses can miss those of real films by about 2 eV either way. Silica's is 9.9 eV against a measured 8.9 (Afanas'ev and Stesmans, 2000), and MgO's barriers on GaN are 2.3 eV for holes and 0.1 for electrons, against a measured 1.2 and 2.8 (Supardan and colleagues, 2019)."], "why_null": "On GaN, this method put the conduction edge about 3 eV too low for MgO, and 1.5 eV too high for an oxide of Al and Ti, so it gives no barrier for electrons for insulators like those.", "percent_of_stacks_with_a_gap": 90.0, "channel_gap_ev": 3.137, "values": {"electron_barrier_ev": null, "hole_barrier_ev": 1.279, "insulator_gap_ev": 4.837, "density_g_cm3": 2.821, "optical_permittivity": 3.033}, "standard_errors_of_sampling": {"electron_barrier_ev": null, "hole_barrier_ev": 0.164, "insulator_gap_ev": 0.12, "density_g_cm3": 0.027, "optical_permittivity": 0.013}, "partly_crystallised_but_counted_with_the_rest": {"stacks": "0 of 10", "cells_of_the_glass": "0 of 6"}, "definitions": "The barrier for holes is the channel's valence edge less the insulator's, and that for electrons is the insulator's conduction edge less the channel's. By our own rule, the glass's valence edge passes over one filled level for every 20 anions, which in oxides usually puts it 0.2 to 0.7 eV under the highest, and with nitrogen can put it further. Its conduction edge passes over up to as many empty levels that are spread over fewer than ten atoms.", "run_times": ["r²SCAN and HSE06 on the channel's crystal in our DFT code (8 atoms): 8 s on 16 vCPUs (Intel Xeon).", "melt, quench and vibrations of the glass with PET-MAD, 6 runs (134 atoms): 1,095 to 1,670 s each on 4 vCPUs (Intel Xeon).", "r²SCAN relaxation of the glass in our DFT code, 6 runs (134 atoms): 159 to 777 s each on 16 vCPUs (AMD EPYC, Intel Xeon).", "levels of the glass in our DFT code, once with HSE06 and twice with dielectric-dependent PBE0, 6 runs (134 atoms): 255 to 763 s each on 16 vCPUs (AMD EPYC, Intel Xeon).", "melt and quench of the insulator on the channel with PET-MAD, 10 runs (304 atoms): 1,289 to 2,109 s each on 16 vCPUs (AMD EPYC).", "r²SCAN relaxation of the stack in our DFT code, 10 runs (400 atoms): 158 to 415 s each on 16 vCPUs (AMD EPYC, Intel Xeon)."]}